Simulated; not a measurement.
{"formula": "Co(IO3)2", "space_group": "P2_1", "property": "magnetic ordering temperature, exchange couplings and magnons", "method": {"name": "r²SCAN fit to collinear orders' energies, with a classical Monte Carlo", "program": "The DFT code and UppASD 6.0.2", "known_error": "On insulators in our tests, it came within a quarter of the measured ordering temperature for 8 of 17, and was mostly too high."}, "notes": ["The couplings are from the energies of collinear orders, with the relaxed crystal held. 16 runs were made, in cells of up to 36 atoms. The k-meshes have 18 to 36 points.", "The Curie–Weiss temperature is much rougher than an ordering temperature, and can have the wrong sign where couplings compete.", "A coupling's neighbours are the number of such pairs that an atom of its first site has, on average.", "With the same couplings, quantum spins S would have mean-field and Curie–Weiss temperatures (S + 1)/S times as large as these classical ones.", "The values leave out spin–orbit coupling.", "The remaining notes are on the crystal's structure and ground state.", "r²SCAN can choose the wrong magnetic order, or give one to a crystal that really has none."], "caution": "Some of these results are doubtful; see the notes after them.", "structure": {"cell": {"a": 5.505, "b": 5.097, "c": 9.442, "beta": 90.24}, "sites": [["Co", "2a", 0.2333, 0, 0.246], ["I", "2a", 0.2613, 0.4339, 0.5677], ["I", "2a", 0.2678, 0.9118, 0.9009], ["O", "2a", 0.0164, 0.7681, 0.376], ["O", "2a", 0.088, 0.7144, 0.7772], ["O", "2a", 0.1489, 0.7866, 0.0678], ["O", "2a", 0.3384, 0.2192, 0.4198], ["O", "2a", 0.4491, 0.2245, 0.1047], ["O", "2a", 0.4663, 0.2817, 0.6964]], "relaxed_in": "r²SCAN", "starting_structure": "a calculated one from the Materials Project"}, "values": {"curie_temperature_K": 5.1, "mean_field_temperature_K": 7.2, "curie_weiss_temperature_K": 7.2, "model_keeps_the_order": true, "magnon_bandwidth_meV": 2.9, "spin_wave_stiffness_meV_Å2": 5.4, "exchange_stiffness_pJ_per_m": 0.05, "mean_spins_with_what_they_induce_μB": {"Co": 3.0}, "chief_couplings": [{"pair": "Co–Co", "distance_Å": 5.1, "neighbours": 2, "J_meV": -0.14}, {"pair": "Co–Co", "distance_Å": 5.88, "neighbours": 2, "J_meV": 0.31}, {"pair": "Co–Co", "distance_Å": 6.02, "neighbours": 2, "J_meV": 0.14}, {"pair": "Co–Co", "distance_Å": 6.07, "neighbours": 2, "J_meV": 0.41}, {"pair": "Co–Co", "distance_Å": 6.17, "neighbours": 2, "J_meV": 0.22}]}, "ground_state": {"method": "r²SCAN", "program": "dft", "energy_above_hull_meV_per_atom": 17, "magnetic_order": "ferromagnetic"}, "notes_on_the_results": {"notes": ["They are fitted to E = −Σ J e·e over pairs of unit vectors, so a positive J favours parallel spins. There are 7 couplings, out to 7.5 Å, which take in those of longer bonds. Of the couplings, 2 are too small to tell from none, and taken as none. The fit misses the energies by 0.11 meV per spin, where those energies span 2.3 meV per spin. So large a misfit could hide weak couplings that matter, so the results are rough.", "All of one atom's couplings add up to: Co +1.86 meV.", "In the model this order is stable against every small turn, so no spiral, canting or other order lies lower.", "The magnons are from linear spin-wave theory without anisotropy. Their stiffness is the geometric mean of three principal values that run from 2.2 to 14 meV Å².", "The remaining notes are on the crystal's structure and ground state.", "Without a U, the gap in r²SCAN of a compound with moments on an open d shell can be several times too narrow."]}, "run_times": {"this_property": ["r²SCAN single point, 15 runs (spin-polarised): from 19 s (36 atoms, 18 k-points) to 46 s (36 atoms, 24 k-points) on 16 vCPUs (AMD EPYC), summing to 6.8 min.", "r²SCAN single point (18 atoms, 36 k-points, spin-polarised): 37 s on 4 vCPUs (AMD EPYC).", "UppASD, classical Heisenberg Monte Carlo temperature scan with the model's ground state and spin waves (2 spins and 10 couplings per cell, supercells of some thousands of spins): 18 s on 16 vCPUs (AMD EPYC).", "Together these used 1.9 vCPU-hours."]}}